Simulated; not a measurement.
{"formula": "Y2ScAl", "space_group": "P4/mmm", "property": "optical response and colour of a metal", "method": {"name": "r²SCAN", "program": "dft", "known_error": "In our tests on 21 metals, its reflectance near 633 nm missed the measured one by 4 percentage points in the median, but by 19 to 28 in copper, TiN and AuAl₂, and in an earlier test by 38 in VN."}, "notes": ["The spectrum is that of independent particles, without local fields or spin–orbit coupling. The free electrons' damping isn't calculated, but taken as 0.1 eV. The transitions between bands are smeared by 0.1 eV, and their lifetimes, which would smooth peaks and dips, are left out.", "A reflectance is a flat surface's at normal incidence, and the colour is that of its mirror reflection in daylight. They and ε are means over polarisations. The film is free-standing and has that mean ε, and the sunlight is AM1.5G. The sphere is far smaller than the wavelength, and a value for a range is a mean over photon energy. The dip is the lowest clear local minimum from 390 to 750 nm, and its place is only rough.", "These are the figures of the magnetic order that is given, and can change much with that order. The plasma energy and colour can be far off if the moments are false.", "The lowest plasmon is taken as the first energy at which ε₁ rises through zero with an ε₂ under 2, or under 5 if that zero is sharp. The strongest peak of energy loss can lie far higher. Over 8 eV ε₁ often grazes zero, so the plasmon can be many eV wide, and another zero could have counted. Its energy hasn't been tested against measurement.", "The remaining notes are on the crystal's structure and ground state.", "r²SCAN can give a metal moments that are too large, or that the real one lacks, and can choose the wrong order."], "caution": "The crystal's structure or ground state is in some doubt; see the notes after the results.", "values": {"unscreened_plasma_energy_of_free_electrons_eV": 2.29, "least_unscreened_plasma_energy_over_polarisations_eV": 1.67, "polarisation_of_plasmon_and_onset": "across c", "lowest_plasmon_eV": 12.57, "interband_onset_eV": null, "reflectance_percent": {"450 nm": 47, "550 nm": 55, "633 nm": 60, "650 nm": 62}, "permittivity_at_633_nm": {"ε1": -6.9, "ε2": 15}, "dip_in_reflectance": {"wavelength_nm": 400, "reflectance_percent": 34}, "interband_ε2": {"0.5 eV": 50, "0.75 eV": 29, "1 eV": 36, "1.25 eV": 38, "1.5 eV": 34, "2 eV": 15, "3 eV": 6.8, "5 eV": 6.5}, "plasmonic_quality_−ε1/ε2_at_633_nm": 0.45, "colour_CIELAB": {"L*": 79, "a*": -1, "b*": 8, "C*": 8}, "sunlight_absorbed_by_an_opaque_piece_percent": 42, "daylight_through_a_10_nm_film_percent": 31, "width_of_hyperbolic_range_eV": 0.0, "absorption_of_a_small_sphere_in_water_um2_per_um3": {"400 to 700 nm": 24, "700 to 1350 nm": 4.3}, "mean_interband_ε2_from_800_to_2500_nm": 36}, "structure": {"cell": {"a": 4.737, "c": 4.593}, "sites": [["Y", "2e", 0, 0.5, 0.5], ["Sc", "1a", 0, 0, 0], ["Al", "1c", 0.5, 0.5, 0]], "relaxed_in": "r²SCAN", "starting_structure": "a calculated one from the Alexandria database"}, "ground_state": {"method": "r²SCAN", "program": "dft", "energy_above_hull_meV_per_atom": 71, "magnetic_order": "antiferromagnetic", "kind_of_order_is_decided_in_this_method": false}, "notes_on_the_results": {"notes": ["The free electrons' plasma energy is 2.29 eV (2.5 across c and 1.7 along c). The plasmon is given for light polarised across c, where the crystal conducts best. That polarisation's ε₁ first rises through zero at 0.68 eV, but with an ε₂ of 30 that is too damped to count as a plasmon. The lowest zero that is sharp, or has little loss, is the plasmon at 12.57 eV.", "Up to 8 eV, the mean ε₂ of the transitions between bands has local peaks of 10 at 3.4 eV and 7.9 at 5.8 eV. For light polarised across c, the ε₂ of the transitions between bands is already over 1 at 0.3 eV, the lowest energy that is looked at, so no onset is given. A clear window, in which it stays under 1 just above the plasmon, is looked for only where the plasmon lies under 5 eV.", "Between 0.5 and 5 eV, a small sphere of it in water absorbs with its most prominent peak at 2.96 eV, where its cross-section for each volume is 41 μm² per μm³ and ε is −2.1 + 6.8i for the polarisation that absorbs most. By 5 eV that cross-section has risen further, to 71. The sphere's plasmon needs ε₁ near −3.5 and a small ε₂.", "From 4.82 eV to 5.69 eV, ε₁ is negative for one polarisation and positive for another, and that is the widest of several such stretches. But to count as hyperbolic it has to be larger in size than ε₂ in both, and no such range is 0.05 eV wide. Within that stretch it comes nearest at 5.28 eV, where ε is −1.7 + 6.1i across c and 1.7 + 5.8i along c.", "The remaining notes are on the crystal's structure and ground state.", "Another structure of this formula, one from Alexandria in space group Imm2, lies 29 meV per atom below the crystal.", "The magnetic order is undecided, since the lowest states are too close to rank with confidence."]}, "run_times": {"this_property": ["r²SCAN single point with independent-particle optics (8 atoms, 980 k-points, 245-point k-mesh for the optics, 126 bands, k·p interpolation between the k-points, spin-polarised): 97 s on 16 vCPUs (Intel Xeon)."]}}